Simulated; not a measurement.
{"formula": "Rb2NiAuBr6", "space_group": "I4/mmm", "property": "orbital make-up of the electronic states", "method": {"name": "r²SCAN+U+rVV10 (U = 2.4 eV on Ni), with Löwdin's projections of the states", "program": "our DFT code", "known_error": "In our tests on eleven compounds of Cr to Ni, VASP's U, which acts on other orbitals than our DFT code's, gave the d states 1 to 9 points more of the valence edge, in one made the lowest empty state another band's, and moved the d states' centre up by up to 0.4 eV and the anion's p down by up to 0.6 in the five where those were compared, while another choice of orbitals often changes a share by 10 to 60% of itself."}, "notes": ["Our DFT code projects the states on free atoms' orbitals, made orthogonal by Löwdin's method, and our own script averages over energy, so counts and shares are approximate.", "A shell's centre is the mean energy of the middle 80% of its filled states, over all its element's atoms, and its marks are the means around their 10% and 90% points. Its count includes its share of the bonds, so a formally empty shell has one too.", "Energies are from the valence-band top, and states are counted down to −12 eV, or −17 for Rb 4p and Br 4p. A shell may have gaps between its marks, so its centre is a mean and needn't be a level. Weight in a distant band can pull a mark far out, and the centre too.", "The U lowers the filled states of the shell that it acts on and raises the empty ones, so these figures depend on its size.", "The shares of the highest filled and the lowest empty state are means over any states that are degenerate with them. Those within 0.3 eV can differ, since a flatter band nearby can outweigh that state.", "The rest of the states lies in shells that aren't named, such as most elements' outer s, or in no orbital, as between the atoms. Most metals' empty p shells aren't projected on, so their neighbours' counts and shares take in part of that weight.", "These states are calculated without spin–orbit coupling, which would split Au 5d, Br 4p and Rb 4p.", "The remaining notes are on the crystal's structure and ground state.", "In our tests on five chlorides and bromides, the gap in r²SCAN with a U was up to 1.5 eV too narrow.", "r²SCAN+U+rVV10 can choose the wrong magnetic order, or give one to a crystal that really has none."], "caution": "The crystal's structure or ground state is in some doubt; see the notes after the results.", "structure": {"cell": {"a": 7.332, "c": 10.984}, "sites": [["Rb", "4d", 0, 0.5, 0.25], ["Ni", "2a", 0, 0, 0], ["Au", "2b", 0, 0, 0.5], ["Br", "4e", 0, 0, 0.2195], ["Br", "8h", 0.2528, 0.2528, 0]], "relaxed_in": "r²SCAN+U+rVV10 (U = 2.4 eV on Ni)", "starting_structure": "a calculated one from the Open Quantum Materials Database"}, "values": {"filled_shells": {"Rb 4p": {"electrons_per_atom": 6.0, "centre_eV": -10.08, "lower_mark_eV": -10.1, "upper_mark_eV": -10.0}, "Ni 3d": {"electrons_per_atom": 8.4, "centre_eV": -3.91, "lower_mark_eV": -5.6, "upper_mark_eV": -1.9}, "Au 5d": {"electrons_per_atom": 9.5, "centre_eV": -3.52, "lower_mark_eV": -5.2, "upper_mark_eV": -1.3}, "Br 4p": {"electrons_per_atom": 5.5, "centre_eV": -2.29, "lower_mark_eV": -4.8, "upper_mark_eV": -1.0}}, "shares_within_0.3_eV_of_the_valence_band_top_percent": {"Br 4p": 62, "Au 5d": 25, "Ni 3d": 8, "the rest": 5}, "shares_within_0.3_eV_of_the_conduction_band_bottom_percent": {"Br 4p": 60, "Au 5d": 28, "Ni 3d": 6, "the rest": 6}, "shares_of_the_highest_filled_state_percent": {"Br 4p": 70, "Au 5d": 26, "the rest": 4}, "shares_of_the_lowest_empty_state_percent": {"Br 4p": 61, "Au 5d": 33, "the rest": 5}}, "ground_state": {"method": "r²SCAN+U+rVV10", "program": "our DFT code", "energy_above_hull_meV_per_atom": 74, "magnetic_order": "antiferromagnetic"}, "notes_on_the_results": {"notes": ["The highest energy at which Rb 4p holds most of the states is −10.00 eV, and the next band begins 3.65 eV above that.", "The remaining notes are on the crystal's structure and ground state.", "The electrons with a U may settle in several states, and this is the lowest that a search found in this cell."]}, "run_times": {"this_property": ["Our DFT code, r²SCAN+U+rVV10 single point with density of states (20 atoms, 48 k-points, 320-point k-mesh for the density of states, spin-polarised): 87 s on 16 vCPUs (Intel Xeon)."]}}